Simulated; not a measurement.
{"step": "SiH2Cl2* → SiH2Cl* + Cl*", "covered_by": "CH2CHCH2*, 7 in the cell, or 4.4 a nm²", "face": "MnP-type RhSi(011)", "about": "Part of a network of reactions for the thermal atomic layer deposition of RhSi on itself. The slab was cut from the crystal at rev-vdW-DF2's lattice (a = 5.570, b = 3.107, c = 6.393 Å), and is 7.0 Å thick, with its lowest 50% of atoms held and Si outermost. In rev-vdW-DF2 it had the lowest surface energy of 38 endings of 9 low-index faces that aren't polar, each in its smallest cell, at chemical potentials midway between those of the film's equilibria with its two neighbouring solids. In rev-vdW-DF2's tests of this slab with Cl, CO and an adatom, a finer k-mesh than the energies' moved an energy of adsorption by up to 0.02 eV (1.2%), and more held layers by 0.05 eV (3.8%), where the percentages are of those energies' mean size. The film is taken to be this form of the crystal, though it may grow in another, or be amorphous.", "method": "Plane-wave PAW DFT in our DFT code. rev-vdW-DF2 made the structures and vibrations, from starts that learned potentials proposed, and r²SCAN+rVV10, optB88-vdW and RPBE are single points on those structures. optB88-vdW is close kin to rev-vdW-DF2, so their agreement shows little. RPBE has no dispersion, so it binds large fragments too weakly, to the slab and to each other. A star marks what is adsorbed. Energies are electronic, with no zero-point energy unless they say so. PET-MAD ran with D3 dispersion. The slab is Rh48Si48, with its lowest 48 atoms held, in a cell of 1.58 nm² by 25 Å, with a dipole correction. Its k-mesh is 2×2 shifted for structures and 2×2 shifted for energies, which are extrapolated from a Gaussian smearing of 0.2 eV. Each energy had a search for lower electronic states. rev-vdW-DF2's also tested for a magnet, and the other methods have spin only where it found one. In a bond or a structure the slab's atoms are marked (s) and the layer's (l), and z is from the slab's highest atom under the layer alone. Atoms count as bonded within 1.22 times the sum of their covalent radii plus 0.1 Å, and hollows of different stacking aren't told apart. Wavenumbers are with the slab held still, so by the reduced mass the stretch of a bond to one of its atoms is too low, by up to about half where that atom is much the lighter. The layer is held still too, so the stretch of a heavy atom's bond to one of its light atoms can be several times too low. The layer's copies are spectators, and whatever the equation names is added to them. Every structure has that same count, which stay whole on the slab but are arranged anew, and its energy is taken against the layer alone, as its own search arranged it, which needn't be the lowest way. What is added can squeeze the spectators into the rest of a small cell, which can cost more than on a wide face at this coverage. Only a metal atom that is added, bare or in a complex, may bond to spectators, and not if one of its ligands is their like. Any other bond to one counts as another species, and so as another step. Whether such a layer would form, or last at a process's temperature, isn't tested here. Each reactant and product is at its lowest found, in a cell of its own with the whole layer. But SiH2Cl2* was sought by landing the free molecule, so a lower form may lie behind a barrier. A path may pass through such a form, and the values still count from the given one.", "the_layer_alone_in_rev-vdW-DF2": {"copies_by_their_bonds": {"C to 1 Si": 4, "C to 1 Rh (×2); C to 1 Si": 2, "C to 1 Rh; C to 1 Si (×2)": 1}}, "search": "The learned potential PET-MAD began 18 scans and 40 guesses with the bonds half made, tried tops in 64 further arrangements of the spectators, and refined the lowest. DFT tried 1 of its lowest paths, and a lower one may exist. Moves between sites, of the spectators too, are taken to be faster than the step.", "known_errors": ["Against 15 barriers of small molecules on Ru, Rh, Ir and NiAl, derived from measurements (three are those of functionals that match molecular beams, one of them RPBE), the mean absolute error was 0.41 eV (46% of the mean size) in rev-vdW-DF2, 0.50 (55%) in r²SCAN+rVV10, 0.35 (39%) in optB88-vdW and 0.16 (18%) in RPBE. On average rev-vdW-DF2 put the 7 from the gas 0.56 eV (77%) too low, the 5 splittings on the surface 0.29 eV (31%) too low and the 3 recombinations 0.28 eV (22%) too high. In rev-vdW-DF2, 29 differences between them of over 0.2 eV (0.87 on average) were 58% off, and 86% had the right sign. So rev-vdW-DF2 missed our pass mark (0.2 eV and 25%, with differences under 50% off and 85% right in sign). RPBE met it. Trends between faces are barely tested. No measured case had a halogen, a precursor or a large ligand, or was on Mo or a silicide.", "That check is of clean faces. Among spectators only two values were checked, water's binding among O on Ru and CO's barrier to burning among O on Rh (with 0.44 of a layer, against the measured 0.5), and the mean absolute error was 0.18 eV (20% of the mean size) in rev-vdW-DF2, 0.33 (37%) in r²SCAN+rVV10, 0.18 (21%) in optB88-vdW and 0.27 (30%) in RPBE. These are too few for a pass.", "A lower arrangement may exist. A fragment that is no step's reactant has seldom had such a start.", "Of 161 random states and tops on covered faces, a search twice as long from another seed found one lower by over 0.1 eV for 29 (18%), by 1.12 eV at most, and only a higher one for 25. It found one for 1 of the 2 that had none.", "In 14 random cases with no spin in the narrower cells, VASP's r²SCAN+rVV10 gave the saddles' heights over their two ends within 0.008 eV of this program's on average (1.0% of their mean size), and 0.04 eV at worst."], "outcome": "The top is a saddle that was converged on DFT's forces, with a negative curvature along its mode. DFT relaxations from its two sides gave the structures before and after it. Those could stop at 0.05 eV/Å, so either may be a shelf and no true minimum.", "top_above_the_reactants_eV": {"covered": {"rev-vdW-DF2": 2.44, "r²SCAN+rVV10": 2.51, "optB88-vdW": 2.6, "RPBE": 3.75, "range": "1.31 eV, 46% of their mean size (0.16 eV without RPBE)"}}, "top_above_the_free_molecule_eV": {"covered": {"rev-vdW-DF2": 2.08, "r²SCAN+rVV10": 2.12, "optB88-vdW": 2.1, "RPBE": 3.92, "range": "1.84 eV, 72% of their mean size (0.04 eV without RPBE)", "signs": "agree"}}, "top_above_the_products_eV": {"covered": {"rev-vdW-DF2": 2.49, "r²SCAN+rVV10": 2.7, "optB88-vdW": 2.54, "RPBE": 2.63, "range": "0.21 eV, 8% of their mean size (0.21 eV without RPBE)"}}, "reaction_energy_eV": {"covered": {"rev-vdW-DF2": -0.05, "r²SCAN+rVV10": -0.19, "optB88-vdW": 0.05, "RPBE": 1.12, "range": "1.31 eV, 372% of their mean size (0.24 eV without RPBE)", "signs": "differ"}, "clean": {"rev-vdW-DF2": -1.46, "r²SCAN+rVV10": -1.58, "optB88-vdW": -1.33, "RPBE": -1.24}}, "rates": {"about": "By transition-state theory, at kT/h over the highest in free energy of the top and the two sides, with no tunnelling, diffusion or count of equivalent paths. Where two fragments meet, a constant is per site, and is to be multiplied by both coverages. The adsorbate's atoms vibrate harmonically on a rigid slab, with imaginary modes and those under 50 cm⁻¹ raised to that, which understates the entropy of what is loosely bound. They leave out the layer's own vibrations and the entropy of its arrangements.", "°C": [200, 300, 400], "forward": {"rev-vdW-DF2_zero_point_change_to_the_top_eV": -0.03, "rev-vdW-DF2_prefactor_over_the_top_at_300_°C_per_s": "1.8e+11", "log10_rate_constant_per_s": {"rev-vdW-DF2": [-14.4, -9.9, -6.8], "r²SCAN+rVV10": [-15.1, -10.5, -7.3], "optB88-vdW": [-16.1, -11.3, -7.9], "RPBE": [-28.4, -21.5, -16.6], "range": [14.0, 11.6, 9.8], "range_without_RPBE": [1.7, 1.4, 1.1]}}, "backward": {"rev-vdW-DF2_zero_point_change_to_the_top_eV": 0.0, "rev-vdW-DF2_prefactor_over_the_top_at_300_°C_per_s": "1.8e+13", "log10_rate_constant_per_s": {"rev-vdW-DF2": [-13.3, -8.6, -5.3], "r²SCAN+rVV10": [-15.5, -10.5, -6.9], "optB88-vdW": [-13.9, -9.1, -5.7], "RPBE": [-14.8, -9.9, -6.4], "range": [2.2, 1.9, 1.6], "range_without_RPBE": [2.2, 1.9, 1.6]}}, "from_the_gas": {"about": "Of an ideal gas that is trapped at every collision, and then either leaves or takes this step, on 15 sites a nm². It assumes a free way to where the path begins, which may be a ready hole in the layer, so the real chance may be orders of magnitude lower.", "collisions_per_site_and_s_at_10_Pa": [8000.0, 7300.0, 6700.0], "log10_chance_per_collision_if_the_way_in_is_free": {"rev-vdW-DF2": [-26.8, -22.8, -19.9], "r²SCAN+rVV10": [-27.3, -23.2, -20.3], "optB88-vdW": [-27.0, -23.0, -20.1], "RPBE": [-46.5, -39.0, -33.7], "range": [19.7, 16.2, 13.8], "range_without_RPBE": [0.5, 0.4, 0.4]}}}, "in_rev-vdW-DF2": {"apart": {"SiH2Cl2*": "it lies clear of the slab", "Cl*": "Cl to 1 Si", "SiH2Cl*": "Si to 2 Rh; H to 1 Rh; Cl to 1 Si"}, "along_the_path": {"before": {"eV_against_the_top_on_the_structures_mesh": -0.98, "parting_Si2–Cl5_Å": 2.06, "bonded": "it lies clear of the slab"}, "top": {"eV_against_the_top_on_the_structures_mesh": 0.0, "parting_Si2–Cl5_Å": 2.22, "bonded": "Cl to 1 Rh"}, "after": {"eV_against_the_top_on_the_structures_mesh": -1.06, "parting_Si2–Cl5_Å": 3.41, "bonded": "Si to 1 Si; Cl to 2 Rh"}}, "at_the_top": {"bonds_to_the_slab_Å": {"Cl5–Rh(s)": [2.6]}, "own_bonds_Å": {"Cl1–Si2": 2.1, "Si2–H3": 1.5, "Si2–H4": 1.49, "Si2–Cl5": 2.22}, "bader_charge_e": -0.27, "bader_charges_e": {"Cl1": -0.74, "Si2": 2.38, "H3": -0.61, "H4": -0.64, "Cl5": -0.66}, "work_function_eV": {"the_layer_alone": 4.34, "with_it": 4.38}, "wavenumbers_cm-1": "234i 64 84 85 121 153 201 248 444 515 607 752 982 2054 2153", "to_the_nearest_spectators_Å": ["H3–H(l) 2.33", "Cl1–H(l) 2.60", "Cl5–H(l) 2.62"]}}, "notes": ["The clean face's top is no saddle.", "The two faces' tops are bound in unlike ways, so their difference includes a change of path.", "Where a top lies below the reactants or the products, the barrier is only the rise to the higher of those.", "In RPBE the reactant lies above the free molecule at this structure, so barriers and rates from that state mean little there."], "doubts": ["Some of these results are doubtful; see the notes after them."], "notes_on_the_results": {"doubts": ["In rev-vdW-DF2 2 of 5 starts of SiH2Cl2* on the clean face didn't stay as they were. The lowest of those became SiHCl* + Cl* + H*, 1.36 eV below the given state, which may be short-lived.", "In rev-vdW-DF2 1 of 5 starts of SiH2Cl* on the clean face didn't stay as they were. The lowest of those became SiH2* + Cl*, 0.11 eV below the given state, which may be short-lived."]}, "run_times": ["a search for a fragment's layers with the learned potential PET-MAD (208 atoms): 9,397 s on 16 vCPUs (AMD EPYC).", "anneals by molecular dynamics, and relaxations with a learned potential, and not DFT (152 atoms): 125 s on one shared H100.", "relaxations with a learned potential, and not DFT (152 atoms): 3 s on one shared H100.", "rev-vdW-DF2 relaxation of a slab in our DFT code, 5 runs (152 atoms): 181 to 674 s each on 16 vCPUs (AMD EPYC, Intel Xeon).", "rev-vdW-DF2 single point on a slab in our DFT code, with a search for lower electronic states, 3 runs (152 to 157 atoms): 43 to 1,168 s each on 16 vCPUs (AMD EPYC, Intel Xeon).", "a search for a fragment's poses with the learned potential PET-MAD (101 atoms): 708 s on 16 vCPUs (AMD EPYC).", "a search for a step's saddles with the learned potential PET-MAD, 2 runs (101 to 157 atoms): 2,882 to 3,373 s each on 16 vCPUs (Intel Xeon).", "a search for a fragment's poses among spectators with the learned potential PET-MAD (157 atoms): 678 s on 16 vCPUs (AMD EPYC).", "rev-vdW-DF2 search for a saddle and its ends in our DFT code, with the learned potential PET-MAD choosing the steps (157 atoms): 702 s on 16 vCPUs (AMD EPYC).", "r²SCAN+rVV10 single point on a slab in our DFT code, with a search for lower electronic states, 2 runs (152 to 157 atoms): 252 to 346 s each on 16 vCPUs (AMD EPYC, Intel Xeon).", "optB88-vdW single point on a slab in our DFT code, with a search for lower electronic states, 2 runs (152 to 157 atoms): 68 to 103 s each on 16 vCPUs (AMD EPYC).", "RPBE single point on a slab in our DFT code, with a search for lower electronic states, 2 runs (152 to 157 atoms): 43 to 49 s each on 16 vCPUs (AMD EPYC, Intel Xeon).", "rev-vdW-DF2 force constants of an adsorbate by finite differences in our DFT code (157 atoms): 663 s on 16 vCPUs (AMD EPYC)."]}